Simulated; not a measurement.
{"film": "amorphous In₂O₃", "defect": "one added H", "method": "Plane-wave PAW DFT in VASP 6.6.1, with the potentials In_d, Ga_d_GW, Zn, O and H, at 450 eV, in a periodic amorphous cell of about 72 metal atoms, made self-consistent at the one k-point (¼, ¼, ¼). Each run begins with a rough one in PBEsol, which in a charged cell gives a BRMIX warning, as it starts from neutral atoms. Every run is a single point at a structure that r²SCAN relaxed in our DFT code, in a cell that a learned potential had quenched. A defect's structure is a minimum from a search about one site. It needn't be the lowest there, nor its charge the stable one. The cell has one defect for about 100 O, and a uniform background cancels any charge. Its O are matched to the perfect film's by the least movement, which also names any vacant site, and a distance from the defect is from the nearest of that site and its H. r²SCAN and LAK are meta-GGAs, and HSE06 is a screened hybrid. A quadrupole coupling, as NMR sees it, is C_Q = eQV_zz/h, where V_zz is the largest principal value in size of the electric field gradient at the nucleus, with the atoms at rest and no spin. η is that tensor's asymmetry, from 0 to 1, and near 1 the sign of C_Q means little. Q is 2.85783 for ²H, −25.58 for ¹⁷O, 772 for ¹¹⁵In, 107 for ⁷¹Ga and 122 for ⁶⁷Zn, in mb (Pyykkö, Mol. Phys. 116, 1328, 2018), the last good to 8%. The cores are frozen, so their polarisation is left out. The atoms described are any H, any hydroxyl's O, the nearest metal to any H on metal and, where electrons are trapped, the nearby metal or pair of metals whose spheres gain most s electrons in r²SCAN. Beside an H, those must also match the metals that hold the electrons in our DFT code. If that leaves no O or no metal, the most changed one is added, which is that within 4 Å whose 1s level the defect moves most, up or down. In, Ga and Zn count as bonded to O within 2.65, 2.35 and 2.5 Å, and to H within 2.45, 2.2 and 2.25, and H to O within 1.3.", "film's_making": "The film is modelled by 7 cubic, periodic and stoichiometric cells of 180 atoms, with no surface and no hydrogen of their own. A learned potential cooled each from a melt, at 30 K/ps from 1,900 to 700 K, at no pressure. Most compositions were cooled more slowly, but those like this one then tend to crystallise. 5 more of this film's cells were dropped for beginning to crystallise. r²SCAN relaxed the cells to zero pressure, though a cube keeps a shear stress of about 1 GPa, and aged them: it put a vacancy (neutral, and +2) or a proton at each O, or a hydride beside each metal atom, relaxed, undid that and relaxed again, and kept any form that was over 0.04 eV lower with no O–O or metal–metal bond. A wider search can still find lower ones. A sputtered or ALD film isn't made so, and its structure may differ.", "known_errors": "Against PySCF's r²SCAN with all electrons in 11 small molecules, the gradients at In, Ga and Zn were on average 10 to 12% too small with the usual potentials, and 2 to 4% with semicore ones, which free the next s and p shells. With either they were about 4% too small at O, and 3% too large at H. In four cells of amorphous InGaZnO₄, semicore potentials raised In's by 10%, Ga's by 9% and Zn's by 4%. No value here is corrected for that. In five defects' cells with the usual potentials, a cutoff of 600 eV or four k-points moved an element's in r²SCAN by under 1% on average. No larger cell was tried, and no second code has repeated a film.", "lab_check": "Against seven measured couplings of Zn, Ga and O in crystalline oxides and hydroxides, r²SCAN's median miss was 20%, which misses our bar of 15%, LAK's 20% and HSE06's 18%. r²SCAN's were 20 to 26% too small at three Ga, 43% at the one Zn, and up to 17% too large at three O. With semicore potentials, which we tried afterwards, its median miss was 18%. We found none at In or H, or in a film.", "series": "Quadrupole couplings: added H atoms in amorphous In₂O₃", "cell": {"name": "cell 5, site 153", "atoms_with_no_defect": "In72 O108", "side_Å": 13.43, "film's_density_g/cm³": 6.77}, "charge": "+1", "hydrogen_is": "a hydroxyl", "atoms_within_4_Å_of_the_defect_or_described_below,_by_their_numbers_in_this_cell,_xyz_in_Å": "H 180: 0.00 0.00 0.00; O 153: -0.13 -0.71 0.66; O 179: 1.01 1.61 0.04; In 20: 1.39 0.57 1.84; O 82: 1.98 -1.15 -0.99; In 3: 0.11 -2.45 -1.03; In 63: -2.22 -1.36 0.70; O 106: -1.69 -1.41 -1.70; In 71: -0.68 2.70 0.53; In 40: 2.23 0.96 -1.48; O 178: -0.18 1.92 2.43; O 84: 0.71 0.84 -2.92; O 81: -3.32 0.31 -0.06; O 88: -1.17 -3.24 0.55; O 113: -1.62 2.81 -1.32; O 141: -1.89 -1.14 2.88; In 53: -0.68 -0.74 -3.55; O 104: 3.24 -0.56 1.81; In 21: 2.82 -2.41 0.88; O 132: 1.08 -0.58 3.67; In 36: -3.25 1.38 -1.85", "nuclei": [{"nucleus": "²H of atom 180", "is": "a hydroxyl's H", "neighbours_(and_how_many_O_each_metal_has)": "nearest O at 0.976 and 1.90 Å; its O has In at 2.19 Å (6 O), In at 2.32 Å (6 O), In at 2.43 Å (7 O)", "C_Q_MHz": {"r²SCAN": 0.261, "LAK": 0.259, "HSE06": 0.263}, "η": {"r²SCAN": 0.03, "LAK": 0.03, "HSE06": 0.03}}, {"nucleus": "¹⁷O of atom 153", "is": "a hydroxyl's O", "neighbours_(and_how_many_O_each_metal_has)": "In at 2.19 Å (6 O), In at 2.32 Å (6 O), In at 2.43 Å (7 O); H at 0.976 Å", "from_the_defect_Å": 0.98, "in_the_perfect_film": "In at 2.17 Å (6 O), In at 2.18 Å (6 O), In at 2.29 Å (6 O), In at 2.37 Å (6 O)", "moved_from_there_Å": 0.56, "in_the_perfect_film_in_r²SCAN": {"C_Q_MHz": -2.82, "η": 0.47}, "C_Q_MHz": {"r²SCAN": -5.32, "LAK": -5.69, "HSE06": -5.27}, "η": {"r²SCAN": 0.64, "LAK": 0.55, "HSE06": 0.69}}, {"nucleus": "¹¹⁵In of atom 20", "is": "the most changed metal within 4 Å", "neighbours": "O at 2.11, 2.15, 2.16, 2.17, 2.18 and 2.32 Å; nearest metal In at 2.95 Å", "from_the_defect_Å": 2.38, "in_the_perfect_film": "O at 2.09, 2.17, 2.17, 2.21, 2.22 and 2.23 Å; nearest metal In at 3.00 Å", "moved_from_there_Å": 0.11, "in_the_perfect_film_in_r²SCAN": {"C_Q_MHz": -140, "η": 0.47}, "C_Q_MHz": {"r²SCAN": -183, "LAK": -181, "HSE06": -195}, "η": {"r²SCAN": 0.83, "LAK": 0.84, "HSE06": 0.81}}], "other_atoms_within_4_Å": {"columns": "the atom (and its neighbours), its distance from the defect in Å, C_Q in MHz in the perfect film in r²SCAN, the same here in r²SCAN, LAK and HSE06, and η here in r²SCAN", "rows": ["O 179 (In3) 1.90 4.57 4.09 3.65 4.41 0.38", "O 82 (In4) 2.50 -2.99 -3.05 -2.92 -3.24 0.55", "In 3 (7 O, was 6 O) 2.66 174 233 232 245 0.07", "In 63 (6 O) 2.69 -173 -173 -172 -185 0.85", "O 106 (In4) 2.78 3.96 3.50 3.37 3.64 0.32", "In 71 (5 O) 2.83 178 160 158 169 0.49", "In 40 (5 O) 2.84 149 184 182 195 0.38", "O 178 (In4) 3.10 2.22 2.07 2.02 2.14 0.32", "O 84 (In4) 3.12 -1.23 -1.17 -1.12 -1.19 0.54", "O 81 (In3) 3.33 4.55 4.51 4.15 4.80 0.71", "O 88 (In3, was In4) 3.48 -2.55 -2.73 -2.54 -2.89 0.54", "O 113 (In4) 3.50 -0.90 -0.93 0.81 -1.01 0.82", "O 141 (In3, was In4) 3.63 2.04 3.46 3.21 3.70 0.60", "In 53 (6 O) 3.68 162 153 151 160 0.70", "O 104 (In4) 3.76 1.89 2.15 2.03 2.29 0.19", "In 21 (6 O) 3.81 153 144 143 152 0.68", "O 132 (In4) 3.87 3.14 3.26 3.03 3.47 0.19", "In 36 (5 O) 3.99 -156 -157 -154 -166 0.59"]}, "run_times": ["r²SCAN ground state, with core levels and field gradients, in VASP, 2 runs (180 to 181 atoms): 841 to 911 s each on 16 vCPUs (AMD EPYC).", "LAK ground state, with core levels and field gradients, in VASP (181 atoms): 690 s on 16 vCPUs (Intel Xeon).", "HSE06 ground state, with core levels and field gradients, in VASP (181 atoms): 2,753 s on 16 vCPUs (AMD EPYC)."]}